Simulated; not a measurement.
{"formula": "CsYCuCl5", "space_group": "C2/c", "property": "spin–orbit splittings at the band edges", "method": {"name": "r²SCAN with spin–orbit coupling", "program": "dft", "known_error": "In our tests on 11 semiconductors with no atom heavier than tellurium, r²SCAN's split-off energies were typically 5% under the measured ones (in Carrier and Wei, arXiv:cond-mat/0403409), while its gaps are usually too narrow, and its spin splittings have had only one test against measurement (Sakano et al., arXiv:1205.3005)."}, "notes": ["The bands, and so the gap, were made self-consistent with spin–orbit coupling, with no atom moved.", "The crystal has an inversion, which with time reversal keeps every level twofold, so no band's spins are split.", "The remaining notes are on the crystal's structure and ground state.", "r²SCAN binds monovalent Cu in halides too weakly against divalent Cu and the metal, by 0.3 to 0.5 eV for each Cu atom in our tests against measurement. So it makes the real CuCl, CuBr and CuI unstable, and halides with less Cu too stable.", "r²SCAN+rVV10 puts Cu's and Ag's filled d levels too high, so such a compound's gap is typically 1 to 2 eV too narrow, and can close."], "structure": {"cell": {"a": 8.774, "b": 11.744, "c": 9.87, "beta": 110.73}, "sites": [["Cs", "4e", 0, 0.3543, 0.25], ["Y", "4a", 0, 0, 0], ["Cu", "4e", 0, 0.6892, 0.25], ["Cl", "4e", 0, 0.072, 0.25], ["Cl", "8f", 0.1018, 0.2045, 0.6034], ["Cl", "8f", 0.2001, 0.4172, 0.9298]], "relaxed_in": "r²SCAN+rVV10", "starting_structure": "a calculated one from the Alexandria database"}, "values": {"r²SCAN_gap_without_the_coupling_eV": 2.44, "r²SCAN_gap_with_the_coupling_eV": 2.38, "valence_top_at": "Γ", "conduction_bottom_at": "Γ", "valence_spin_splitting_meV": 0, "valence_spin_splitting_coefficient_α_eV_Å": 0, "conduction_spin_splitting_meV": 0, "conduction_spin_splitting_coefficient_α_eV_Å": 0}, "ground_state": {"method": "r²SCAN+rVV10", "program": "dft", "energy_above_hull_meV_per_atom": 67, "magnetic_order": "none"}, "notes_on_the_results": {"notes": ["Without the coupling, neither edge is a threefold level that lies clear of the other bands, so no split-off energy is given."]}, "run_times": {"this_property": ["r²SCAN single point (16 atoms, 24 k-points): 14 s on 4 vCPUs (Intel Xeon).", "r²SCAN single point (16 atoms, 100 k-points): 12 s on 16 vCPUs (Intel Xeon).", "r²SCAN single point with band energies (16 atoms, 24 k-points, bands at 55 k-points): 20 s on 16 vCPUs (Intel Xeon).", "r²SCAN single point with band energies (16 atoms, 24 k-points, bands at 13 k-points): 29 s on 4 vCPUs (Intel Xeon).", "r²SCAN+SOC single point with band energies (16 atoms, 24 k-points, with a search for the band edges over many further k-points): 26 s on 16 vCPUs (Intel Xeon).", "Together these used 18 vCPU-minutes."]}}